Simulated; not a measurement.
{"formula": "SrCN2", "space_group": "Pnma", "property": "orbital make-up of the electronic states", "method": {"name": "r²SCAN, with Löwdin's projections of the states", "program": "our DFT code", "known_error": "In our tests on 61 crystals, our DFT code and VASP agreed within 0.05 eV on a centre and 1 point on a share nine times in ten, but another choice of orbitals often changes a share by 10 to 60% of itself, and typically moves a centre by 0.1 eV, or by 0.3 for an early metal's d and 0.7 for a metal's p."}, "notes": ["Our DFT code projects the states on free atoms' orbitals, made orthogonal by Löwdin's method, and our own script averages over energy, so counts and shares are approximate.", "A shell's centre is the mean energy of the middle 80% of its filled states, over all its element's atoms, and its marks are the means around their 10% and 90% points. Its count includes its share of the bonds, so a formally empty shell has one too.", "What a shell has below the lowest energy that is counted, as in the 2s bands of N, O and F, is left out, so its count can be short.", "Energies are from the valence-band top, and states are counted down to −12 eV. A shell may have gaps between its marks, so its centre is a mean and needn't be a level. Weight in a distant band can pull a mark far out, and the centre too.", "The shares of the highest filled and the lowest empty state are means over any states that are degenerate with them. Those within 0.3 eV can differ, since a flatter band nearby can outweigh that state.", "The empty d shell of Sr is projected on for the shares, and not for the counts.", "The d shell of Sr is wide enough to take in part of the neighbours' states, so its weight in the filled states can be too high.", "The remaining notes are on the crystal's structure and ground state.", "The gap in r²SCAN is typically 20 to 30% too narrow, by our tests."], "caution": "Some of these results are doubtful; see the notes after them.", "values": {"filled_shells": {"C 2p": {"electrons_per_atom": 2.0, "centre_eV": -4.48, "lower_mark_eV": -4.9, "upper_mark_eV": -4.1}, "N 2p": {"electrons_per_atom": 4.1, "centre_eV": -2.71, "lower_mark_eV": -5.2, "upper_mark_eV": -0.4}}, "shares_within_0.3_eV_of_the_valence_band_top_percent": {"N 2p": 94, "Sr 4d": 3, "the rest": 3}, "shares_within_0.3_eV_of_the_conduction_band_bottom_percent": {"Sr 4d": 17, "N 2p": 2, "C 2p": 1, "the rest": 80}, "shares_of_the_highest_filled_state_percent": {"N 2p": 97, "Sr 4d": 1, "the rest": 2}, "shares_of_the_lowest_empty_state_percent": {"Sr 4d": 14, "N 2p": 1, "C 2p": 1, "the rest": 84}}, "structure": {"cell": {"a": 12.448, "b": 3.966, "c": 5.401}, "sites": [["Sr", "4c", 0.1308, 0.25, 0.1131], ["C", "4c", 0.377, 0.25, 0.1143], ["N", "4c", 0.3274, 0.25, 0.9168], ["N", "4c", 0.4234, 0.25, 0.3151]], "relaxed_in": "r²SCAN", "starting_structure": "a calculated one from the Materials Project"}, "ground_state": {"method": "r²SCAN", "program": "our DFT code", "energy_above_hull_meV_per_atom": 0, "magnetic_order": "none"}, "notes_on_the_results": {"notes": ["The rest of the states lies in shells that aren't named, such as most elements' outer s, or in no orbital, as between the atoms. At the conduction-band bottom it is so large that the named shells are a poor description. Most metals' empty p shells aren't projected on, so their neighbours' counts and shares take in part of that weight."]}, "run_times": {"this_property": ["Our DFT code, r²SCAN single point with density of states, 2 runs (16 atoms, 105 k-points, 700-point k-mesh for the density of states): 14 to 17 s each on 16 vCPUs (AMD EPYC).", "Of these, the runs added for the analysis of the shells (methods run: r²SCAN) used 4.5 vCPU-minutes.", "Of these, the runs added for the analysis of the band edges (methods run: r²SCAN) used 3.7 vCPU-minutes.", "A calculation may also rest on runs that weren't added for it."]}}